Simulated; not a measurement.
{"formula": "Mg2Hf3Pt3", "space_group": "P6_3/mcm", "property": "relaxed structure and formation energy", "method": {"name": "r²SCAN", "program": "dft", "known_error": "On alloys and other crystals with few anions or none in our tests, it missed measured formation enthalpies by 0.05 eV per atom and volumes by 1.5% on average. Its competing phases and elements may have used any of our builds. Put on one zero, their energies agreed within 0.13 meV per atom in nine of ten, but about one magnetic run in fifty ended in another state."}, "notes": ["A learned potential took the relaxation's first steps, and DFT finished it. No distortion of lower symmetry was looked for, except any that an order of spins or orbitals brings, so the crystal may be unstable against one.", "The values with spin–orbit coupling rest on a further run, with no atom moved. All the others leave it out.", "The hull is built from a list of measured and predicted phases of these elements, in the same method. Most of those were relaxed by a learned potential and then loosely by DFT, which in a few left the potential's cell as it was.", "In our tests the cohesive energies of 22 transition metals missed by 0.4 eV per atom on average, and a compound carries its elements' errors in proportion.", "The states at the Fermi level are averaged over about 0.1 eV.", "The formation energy is relative to hcp Mg, hcp Hf and fcc Pt.", "Our list of phases has no other structure of this formula, so none was compared."], "structure": {"cell": {"a": 7.944, "c": 5.362}, "sites": [["Mg", "4d", "1/3", "2/3", 0], ["Hf", "6g", 0.2495, 0, 0.25], ["Pt", "6g", 0.6086, 0, 0.25]], "relaxed_in": "r²SCAN", "before_relaxation": {"source": "a guess, made by putting other elements into another crystal's structure, and relaxing or resizing it with learned potentials", "space_group": "P6_3/mcm", "cell": {"a": 7.962, "c": 5.36}, "sites": [["Mg", "4d", "1/3", "2/3", 0], ["Hf", "6g", 0.2536, 0, 0.25], ["Pt", "6g", 0.6101, 0, 0.25]]}}, "values": {"formation_energy_eV_per_atom": -0.954, "energy_above_hull_meV_per_atom": 0, "cohesive_energy_eV_per_atom": 5.9, "band_gap_eV": 0.0, "states_at_fermi_level_per_eV_per_atom": 0.54, "unenhanced_sommerfeld_coefficient_mJ_per_K2_per_mol_of_atoms": 1.28, "density_g_per_cm3": 13.25, "volume_Å3_per_atom": 18.31, "magnetic_order": "none", "formation_energy_with_spin_orbit_eV_per_atom": -0.952, "band_gap_with_spin_orbit_eV": 0.0, "states_at_fermi_level_with_spin_orbit_per_eV_per_atom": 0.51, "dimensions_of_bonding": 3, "is_polar": false, "nearest_neighbours_Å": {"Mg–Mg": 2.68, "Hf–Pt": 2.73}, "neighbours": {"Mg": "2 Mg at 2.68 Å, 6 Pt at 2.79 Å and 6 Hf at 3.32 Å", "Hf": "5 Pt (2 at 2.73, 1 at 2.85 and 2 at 2.91 Å), 4 Mg at 3.32 Å and 6 Hf (4 at 3.33 and 2 at 3.43 Å)", "Pt": "5 Hf (2 at 2.73, 1 at 2.85 and 2 at 2.91 Å), 4 Mg at 2.79 Å and 2 Pt at 3.19 Å"}, "lowest_mixture_of_other_formulas": [{"formula": "MgHfPt", "space_group": "Pnma", "share_of_atoms": 0.75, "formation_energy_eV_per_atom": -0.855, "structure_is_by_analogy": true}, {"formula": "HfPt", "space_group": "Cmcm", "share_of_atoms": 0.25, "formation_energy_eV_per_atom": -1.221, "structure_is_from": "the Materials Project"}], "energy_above_that_mixture_meV_per_atom": -7}, "notes_on_the_results": {"notes": ["The relaxed crystal is itself among the listed phases, one built by analogy with a form of Sc₃Mg₂Pt₃.", "No lower state came from starting with parallel or opposed spins."]}, "run_times": {"relaxation_and_ground_state": ["The learned potential PET-MAD, first guess at the structure, which DFT may not use (16 atoms): 13 s on 4 vCPUs (AMD EPYC).", "r²SCAN single point, 9 runs (16 atoms): from 19 s (175 k-points, light settings) to 63 s (175 k-points, spin-polarised, light settings) on 4 vCPUs (Intel Xeon), summing to 5.5 min.", "r²SCAN single point, 4 runs (spin-polarised, light settings): from 11 s (16 atoms, 175 k-points) to 40 s (32 atoms, 126 k-points) on 16 vCPUs (AMD EPYC), summing to 91 s.", "r²SCAN relaxation, 2 runs (16 atoms): 15 s (175 k-points, 5 steps) and 19 s (441 k-points, 4 steps) on 16 vCPUs.", "r²SCAN single point with band energies (16 atoms, 200 k-points, bands at 96 k-points): 13 s on 16 vCPUs (AMD EPYC).", "r²SCAN single point with density of states (16 atoms, 96 k-points, 768-point k-mesh for the density of states): 15 s on 16 vCPUs (AMD EPYC).", "r²SCAN+SOC single point with density of states (16 atoms, 96 k-points, 768-point k-mesh for the density of states): 54 s on 16 vCPUs (Intel Xeon).", "Together these used 78 vCPU-minutes."]}}